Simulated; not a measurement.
{"formula": "CaPd2F6", "space_group": "C2/c", "property": "refractive index and optical absorption", "method": {"name": "r²SCAN by independent particles, moved to HSE06's gap, without excitons, local fields, phonons or spin–orbit coupling", "program": "dft", "known_error": "In our tests on 54 crystals with direct gaps over 1.2 eV, it missed the refractive index measured below the gap by 3% on average, while Abbe numbers were about a quarter too high, and absorption near the edge was often only half the measured."}, "notes": ["If this gap lies between the filled and the empty d levels of Pd, excitations within that shell can absorb light far below it.", "The onsets share the error of HSE06's gap. We have no test on such crystals, and in our tests on nine compounds of Pd, Pt or Ir without moments, none an oxide, fluoride or chloride, HSE06 missed the measured gap by 0.3 eV on average, either way."], "caution": "Some of these results are doubtful; see the notes after them.", "structure": {"cell": {"a": 12.084, "b": 6.606, "c": 6.889, "beta": 94.35}, "sites": [["Ca", "4e", 0, 0.159, 0.25], ["Pd", "8f", 0.2434, 0.4974, 0.4795], ["F", "8f", 0.0919, 0.4044, 0.4127], ["F", "8f", 0.097, 0.0721, 0.967], ["F", "8f", 0.2476, 0.3513, 0.7327]], "relaxed_in": "r²SCAN", "starting_structure": "a calculated one from the Alexandria database"}, "values": {"refractive_index_at_long_wavelengths": 1.77, "electronic_permittivity": 3.15, "refractive_index_at_589_nm": 1.87, "refractive_index_at_589_nm_by_polarisation": {"along a": 1.71, "along b": 1.84, "perpendicular to the ab plane": 2.04}, "birefringence_at_long_wavelengths": 0.225, "birefringence_at_589_nm": 0.334, "abbe_number": null, "onset_of_direct_absorption_at_1_per_μm_eV": 2.75, "onset_above_band_gap_eV": 0.03, "onset_of_direct_absorption_at_10_per_μm_eV": 3.16, "direct_absorption_at_589_nm_per_μm": 0, "efficiency_of_an_ideal_solar_cell_0.5_μm_thick_by_direct_absorption_percent": 7.2}, "ground_state": {"method": "r²SCAN", "program": "dft", "energy_above_hull_meV_per_atom": 107, "magnetic_order": "none"}, "notes_on_the_results": {"notes": ["Every transition is moved up by 1.73 eV, which makes the least direct gap 2.73 eV, as in HSE06. That is also its band gap.", "The transition across r²SCAN's least direct gap, at Γ, is weak: its Kane energy 2|p|²/m is 0.03 eV, as a mean over polarisations. No transition at that point up to 3.0 eV higher has a mean Kane energy of 1 eV.", "Some polarisation reaches 1 per μm at 2.73 eV, and at 3.61 eV all of them do, a spread of 0.88 eV. The first polarisation lies along b and the last nearly perpendicular to the bc plane, 90° apart.", "Up to 10 eV, the mean ε₂, smoothed, has peaks of 2.9 at 4.2 eV and 3.1 at 7.9 eV.", "The mean index rises by 0.1106 from 656 to 486 nm, for an Abbe number of 7.9, which doesn't count, since the crystal absorbs at or near those wavelengths.", "Sunlight (AM1.5G) offers 3.7 mA/cm² above the band gap of 2.73 eV, of which a film 500 nm thick on a mirror, with no reflection at its front, absorbs 3.2. With only the radiative loss of a perfect absorber with that gap, a film's efficiency would be 7.2%. That is as uncertain as the absorption near the edge.", "The shift exceeds the gap that it corrects, so the strength of the absorption near the edge is uncertain.", "The remaining notes are on the crystal's structure and ground state.", "In our tests on compounds of Rh, Ir, Pd, Pt or Au with oxygen or a halogen, so narrow a gap in r²SCAN was typically 45 to 65% narrower than HSE06's, which may itself be too wide."]}, "run_times": {"this_property": ["HSE06 single point with band energies (18 atoms, 4×4×4 k-mesh, bands at 1 k-point): 43 s on 16 vCPUs (AMD EPYC).", "r²SCAN single point with independent-particle optics, 2 runs (18 atoms, 120 k-points): 33 s (1 k-point for the optics, 54 empty bands) and 5.2 min (88 empty bands) on 16 vCPUs (AMD EPYC).", "Together these used 1.7 vCPU-hours."]}}